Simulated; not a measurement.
{"material": "amorphous Ti₀.₉Hf₀.₁O₁.₄₅N₀.₃₆ on 4H-SiC", "family": "amorphous insulators on GaN and silicon carbide", "design": {"channel": "4H-SiC", "host": "Ti", "guest": "Hf", "share": 0.1, "nitrogen": 0.2}, "what": "one periodic stack of amorphous Ti₀.₉Hf₀.₁O₁.₄₅N₀.₃₆ and 4H-SiC(0001), with two interfaces", "formula": "Hf4Ti34C120H24N16O64Si120", "method": "Quenched from the melt with the learned potential PET-MAD, and partly relaxed in r²SCAN with the channel's inner planes held. The barriers use this stack's line-up, HSE06 edges for the channel, and dielectric-dependent PBE0 edges for the vibrating glass. The channel is two mirrored halves, whose backs are capped with hydrogen and face each other across a gap.", "check_against_measurements": {"summary": "Barriers for holes were compared with 18 photoemission values from three groups, mostly of simple oxides on GaN. A change of insulator within one group's values was 0.63 eV off, against 1.03 eV for predicting no change, but among the metal oxides alone it was hardly better than predicting no change. Barriers for electrons failed the same check (1.6 eV off, no better than no change), and oxynitrides, the interface's own dipole and the other properties are unchecked.", "properties": {"barrier for holes": {"bar": "missed, with an error in a change of 0.63 eV, where 0.5 was allowed and predicting no change gives 1.03", "least_change_taken_as_resolved": "0.65 eV"}}, "failed": {"barrier for electrons": "an error in a change of 1.63 eV, against a bar of 0.50 and 1.60 for predicting no change"}}, "known_limit": "Against 12 measured cases on GaN and SiC, ten of this method's conduction edges were within about 0.8 eV, as often high as low. MgO's was about 3 eV too low, and that of an oxide of Al and Ti 1.5 eV too high. So a change in the barrier for electrons between insulators was no better than predicting none.", "caveats": ["By our own rule, a cell is partly crystallised if its cations' strongest Bragg peak is over half a perfect crystal's. Glassy ones have 0.15 to 0.4 of it, and some lie between.", "The hybrid's gaps of these glasses can miss those of real films by about 2 eV either way. Silica's is 9.9 eV against a measured 8.9 (Afanas'ev and Stesmans, 2000), and MgO's barriers on GaN are 2.3 eV for holes and 0.1 for electrons, against a measured 1.2 and 2.8 (Supardan and colleagues, 2019)."], "quench_ps": 14.1, "partly_crystallised": false, "strongest_bragg_peak_of_the_cations": 0.28, "barriers_ev": {"electrons": -0.704, "holes": 1.009}, "r2scan_gap_at_one_k_point_ev": 1.699, "largest_force_left_ev_angstrom": 0.102, "structure_from_learned_potential": {"lattice_angstrom": [[9.228, 5.328, 0.0], [-9.228, 5.328, 0.0], [0.0, 0.0, 43.861]], "sites_fractional": [["Si", 0.0032, 0.5054, 0.6254], ["Si", 0.1684, 0.8334, 0.624], ["Si", 0.9975, 0.9978, 0.6266], ["Si", 0.171, 0.3339, 0.6258], ["Si", 0.3348, 0.6701, 0.623], ["Si", 0.3309, 0.1663, 0.6259], ["Si", 0.5011, 0.5035, 0.6249], ["Si", 0.6678, 0.8383, 0.6257], ["Si", 0.5002, 0.0005, 0.6254], ["Si", 0.6668, 0.3408, 0.6264], ["Si", 0.8366, 0.6698, 0.623], ["Si", 0.8364, 0.1691, 0.626], ["C", 0.1683, 0.6682, 0.6093], ["C", 0.335, 0.0028, 0.611], ["C", 0.1643, 0.1648, 0.6114], ["C", 0.3343, 0.5016, 0.6104], ["C", 0.5019, 0.8359, 0.6099], ["C", 0.498, 0.3343, 0.6113], ["C", 0.6675, 0.6699, 0.6109], ["C", 0.8349, 0.0021, 0.6108], ["C", 0.6683, 0.1713, 0.6127], ["C", 0.8344, 0.5011, 0.6105], ["C", 0.0029, 0.837, 0.6101], ["C", 0.0033, 0.3363, 0.6121], ["Si", 0.1667, 0.6668, 0.567], ["Si", 0.3337, 0.0007, 0.5677], ["Si", 0.1657, 0.1659, 0.568], ["Si", 0.3333, 0.4999, 0.5674], ["Si", 0.5006, 0.834, 0.5673], ["Si", 0.4995, 0.3332, 0.5679], ["Si", 0.6665, 0.6674, 0.5676], ["Si", 0.8338, 0.0003, 0.5678], ["Si", 0.667, 0.1677, 0.5684], ["Si", 0.8334, 0.4997, 0.5675], ["Si", 0.0007, 0.8346, 0.5673], ["Si", 0.0007, 0.3337, 0.5682], ["C", 0.1667, 0.5, 0.5532], ["C", 0.3333, 0.8333, 0.5532], ["C", 0.1667, 1.0, 0.5532], ["C", 0.3333, 0.3333, 0.5532], ["C", 0.5, 0.6667, 0.5532], ["C", 0.5, 0.1667, 0.5532], ["C", 0.6667, 0.5, 0.5532], ["C", 0.8333, 0.8333, 0.5532], ["C", 0.6667, 1.0, 0.5532], ["C", 0.8333, 0.3333, 0.5532], ["C", 0.0, 0.6667, 0.5532], ["C", 0.0, 0.1667, 0.5532], ["Si", 0.1667, 0.5, 0.51], ["Si", 0.3333, 0.8333, 0.51], ["Si", 0.1667, 1.0, 0.51], ["Si", 0.3333, 0.3333, 0.51], ["Si", 0.5, 0.6667, 0.51], ["Si", 0.5, 0.1667, 0.51], ["Si", 0.6667, 0.5, 0.51], ["Si", 0.8333, 0.8333, 0.51], ["Si", 0.6667, 1.0, 0.51], ["Si", 0.8333, 0.3333, 0.51], ["Si", 0.0, 0.6667, 0.51], ["Si", 0.0, 0.1667, 0.51], ["C", 0.1667, 0.6667, 0.4956], ["C", 0.3333, 0.0, 0.4956], ["C", 0.1667, 0.1667, 0.4956], ["C", 0.3333, 0.5, 0.4956], ["C", 0.5, 0.8333, 0.4956], ["C", 0.5, 0.3333, 0.4956], ["C", 0.6667, 0.6667, 0.4956], ["C", 0.8333, 0.0, 0.4956], ["C", 0.6667, 0.1667, 0.4956], ["C", 0.8333, 0.5, 0.4956], ["C", 0.0, 0.8333, 0.4956], ["C", 0.0, 0.3333, 0.4956], ["Si", 0.1667, 0.6667, 0.4526], ["Si", 0.3333, 0.0, 0.4526], ["Si", 0.1667, 0.1667, 0.4526], ["Si", 0.3333, 0.5, 0.4526], ["Si", 0.5, 0.8333, 0.4526], ["Si", 0.5, 0.3333, 0.4526], ["Si", 0.6667, 0.6667, 0.4526], ["Si", 0.8333, 0.0, 0.4526], ["Si", 0.6667, 0.1667, 0.4526], ["Si", 0.8333, 0.5, 0.4526], ["Si", 0.0, 0.8333, 0.4526], ["Si", 0.0, 0.3333, 0.4526], ["C", 1.0, 0.5, 0.4384], ["C", 0.1667, 0.8333, 0.4384], ["C", 0.0, 0.0, 0.4384], ["C", 0.1667, 0.3333, 0.4384], ["C", 0.3333, 0.6667, 0.4384], ["C", 0.3333, 0.1667, 0.4384], ["C", 0.5, 0.5, 0.4384], ["C", 0.6667, 0.8333, 0.4384], ["C", 0.5, 1.0, 0.4384], ["C", 0.6667, 0.3333, 0.4384], ["C", 0.8333, 0.6667, 0.4384], ["C", 0.8333, 0.1667, 0.4384], ["Si", 1.0, 0.5, 0.3952], ["Si", 0.1667, 0.8333, 0.3952], ["Si", 0.0, 0.0, 0.3952], ["Si", 0.1667, 0.3333, 0.3952], ["Si", 0.3333, 0.6667, 0.3952], ["Si", 0.3333, 0.1667, 0.3952], ["Si", 0.5, 0.5, 0.3952], ["Si", 0.6667, 0.8333, 0.3952], ["Si", 0.5, 1.0, 0.3952], ["Si", 0.6667, 0.3333, 0.3952], ["Si", 0.8333, 0.6667, 0.3952], ["Si", 0.8333, 0.1667, 0.3952], ["C", 0.1667, 0.6667, 0.3808], ["C", 0.3333, 0.0, 0.3808], ["C", 0.1667, 0.1667, 0.3808], ["C", 0.3333, 0.5, 0.3808], ["C", 0.5, 0.8333, 0.3808], ["C", 0.5, 0.3333, 0.3808], ["C", 0.6667, 0.6667, 0.3808], ["C", 0.8333, 0.0, 0.3808], ["C", 0.6667, 0.1667, 0.3808], ["C", 0.8333, 0.5, 0.3808], ["C", 0.0, 0.8333, 0.3808], ["C", 0.0, 0.3333, 0.3808], ["H", 0.1667, 0.6667, 0.3564], ["H", 0.3333, 0.0, 0.3564], ["H", 0.1667, 0.1667, 0.3564], ["H", 0.3333, 0.5, 0.3564], ["H", 0.5, 0.8333, 0.3564], ["H", 0.5, 0.3333, 0.3564], ["H", 0.6667, 0.6667, 0.3564], ["H", 0.8333, 0.0, 0.3564], ["H", 0.6667, 0.1667, 0.3564], ["H", 0.8333, 0.5, 0.3564], ["H", 0.0, 0.8333, 0.3564], ["H", 0.0, 0.3333, 0.3564], ["Si", 0.0004, 0.4992, 0.0006], ["Si", 0.1663, 0.8334, 0.0017], ["Si", 0.0009, 0.002, 0.999], ["Si", 0.1678, 0.3345, 0.9988], ["Si", 0.3326, 0.6643, 0.9998], ["Si", 0.3314, 0.162, 0.9991], ["Si", 0.5026, 0.4989, 0.9986], ["Si", 0.6688, 0.8358, 0.9987], ["Si", 0.5034, 0.0005, 0.9999], ["Si", 0.6684, 0.3344, 0.0001], ["Si", 0.8322, 0.6682, 0.0002], ["Si", 0.8349, 0.1688, 0.0004], ["C", 0.1671, 0.6664, 0.0146], ["C", 0.3355, 0.9988, 0.0143], ["C", 0.1675, 0.1675, 0.0137], ["C", 0.3356, 0.4991, 0.0135], ["C", 0.5007, 0.8321, 0.0134], ["C", 0.4993, 0.3309, 0.0133], ["C", 0.6659, 0.6681, 0.0137], ["C", 0.8342, 0.0012, 0.0139], ["C", 0.6681, 0.168, 0.0145], ["C", 0.834, 0.5016, 0.0145], ["C", 0.9994, 0.8349, 0.0146], ["C", 0.0013, 0.3335, 0.0146], ["Si", 0.1668, 0.6665, 0.0576], ["Si", 0.3339, 0.0, 0.0574], ["Si", 0.1667, 0.167, 0.0569], ["Si", 0.3339, 0.4996, 0.0569], ["Si", 0.5002, 0.8329, 0.057], ["Si", 0.4996, 0.3329, 0.0569], ["Si", 0.6663, 0.6671, 0.057], ["Si", 0.8336, 0.0001, 0.0571], ["Si", 0.667, 0.1671, 0.0574], ["Si", 0.8334, 0.5003, 0.0574], ["Si", 0.9996, 0.8338, 0.0575], ["Si", 0.0003, 0.3332, 0.0574], ["C", 0.1667, 0.5, 0.0716], ["C", 0.3333, 0.8333, 0.0716], ["C", 0.1667, 1.0, 0.0716], ["C", 0.3333, 0.3333, 0.0716], ["C", 0.5, 0.6667, 0.0716], ["C", 0.5, 0.1667, 0.0716], ["C", 0.6667, 0.5, 0.0716], ["C", 0.8333, 0.8333, 0.0716], ["C", 0.6667, 1.0, 0.0716], ["C", 0.8333, 0.3333, 0.0716], ["C", 0.0, 0.6667, 0.0716], ["C", 0.0, 0.1667, 0.0716], ["Si", 0.1667, 0.5, 0.1148], ["Si", 0.3333, 0.8333, 0.1148], ["Si", 0.1667, 1.0, 0.1148], ["Si", 0.3333, 0.3333, 0.1148], ["Si", 0.5, 0.6667, 0.1148], ["Si", 0.5, 0.1667, 0.1148], ["Si", 0.6667, 0.5, 0.1148], ["Si", 0.8333, 0.8333, 0.1148], ["Si", 0.6667, 1.0, 0.1148], ["Si", 0.8333, 0.3333, 0.1148], ["Si", 0.0, 0.6667, 0.1148], ["Si", 0.0, 0.1667, 0.1148], ["C", 0.1667, 0.6667, 0.1292], ["C", 0.3333, 0.0, 0.1292], ["C", 0.1667, 0.1667, 0.1292], ["C", 0.3333, 0.5, 0.1292], ["C", 0.5, 0.8333, 0.1292], ["C", 0.5, 0.3333, 0.1292], ["C", 0.6667, 0.6667, 0.1292], ["C", 0.8333, 0.0, 0.1292], ["C", 0.6667, 0.1667, 0.1292], ["C", 0.8333, 0.5, 0.1292], ["C", 0.0, 0.8333, 0.1292], ["C", 0.0, 0.3333, 0.1292], ["Si", 0.1667, 0.6667, 0.1722], ["Si", 0.3333, 0.0, 0.1722], ["Si", 0.1667, 0.1667, 0.1722], ["Si", 0.3333, 0.5, 0.1722], ["Si", 0.5, 0.8333, 0.1722], ["Si", 0.5, 0.3333, 0.1722], ["Si", 0.6667, 0.6667, 0.1722], ["Si", 0.8333, 0.0, 0.1722], ["Si", 0.6667, 0.1667, 0.1722], ["Si", 0.8333, 0.5, 0.1722], ["Si", 0.0, 0.8333, 0.1722], ["Si", 0.0, 0.3333, 0.1722], ["C", 1.0, 0.5, 0.1864], ["C", 0.1667, 0.8333, 0.1864], ["C", 0.0, 0.0, 0.1864], ["C", 0.1667, 0.3333, 0.1864], ["C", 0.3333, 0.6667, 0.1864], ["C", 0.3333, 0.1667, 0.1864], ["C", 0.5, 0.5, 0.1864], ["C", 0.6667, 0.8333, 0.1864], ["C", 0.5, 1.0, 0.1864], ["C", 0.6667, 0.3333, 0.1864], ["C", 0.8333, 0.6667, 0.1864], ["C", 0.8333, 0.1667, 0.1864], ["Si", 1.0, 0.5, 0.2296], ["Si", 0.1667, 0.8333, 0.2296], ["Si", 0.0, 0.0, 0.2296], ["Si", 0.1667, 0.3333, 0.2296], ["Si", 0.3333, 0.6667, 0.2296], ["Si", 0.3333, 0.1667, 0.2296], ["Si", 0.5, 0.5, 0.2296], ["Si", 0.6667, 0.8333, 0.2296], ["Si", 0.5, 1.0, 0.2296], ["Si", 0.6667, 0.3333, 0.2296], ["Si", 0.8333, 0.6667, 0.2296], ["Si", 0.8333, 0.1667, 0.2296], ["C", 0.1667, 0.6667, 0.244], ["C", 0.3333, 0.0, 0.244], ["C", 0.1667, 0.1667, 0.244], ["C", 0.3333, 0.5, 0.244], ["C", 0.5, 0.8333, 0.244], ["C", 0.5, 0.3333, 0.244], ["C", 0.6667, 0.6667, 0.244], ["C", 0.8333, 0.0, 0.244], ["C", 0.6667, 0.1667, 0.244], ["C", 0.8333, 0.5, 0.244], ["C", 0.0, 0.8333, 0.244], ["C", 0.0, 0.3333, 0.244], ["H", 0.1667, 0.6667, 0.2684], ["H", 0.3333, 0.0, 0.2684], ["H", 0.1667, 0.1667, 0.2684], ["H", 0.3333, 0.5, 0.2684], ["H", 0.5, 0.8333, 0.2684], ["H", 0.5, 0.3333, 0.2684], ["H", 0.6667, 0.6667, 0.2684], ["H", 0.8333, 0.0, 0.2684], ["H", 0.6667, 0.1667, 0.2684], ["H", 0.8333, 0.5, 0.2684], ["H", 0.0, 0.8333, 0.2684], ["H", 0.0, 0.3333, 0.2684], ["O", 0.0171, 0.5407, 0.8653], ["Ti", 0.9217, 0.7854, 0.6938], ["Ti", 0.3131, 0.9013, 0.8097], ["Ti", 0.0606, 0.3718, 0.7359], ["Ti", 0.4986, 0.8573, 0.6906], ["O", 0.4931, 0.9831, 0.6623], ["N", 0.7496, 0.6234, 0.7141], ["O", 0.7036, 0.6623, 0.9055], ["O", 0.3907, 0.2556, 0.7684], ["N", 0.1834, 0.8521, 0.7757], ["O", 0.1985, 0.3353, 0.663], ["Ti", 0.582, 0.9788, 0.7617], ["O", 0.2603, 0.5229, 0.8924], ["O", 0.7094, 0.178, 0.909], ["Ti", 0.7482, 0.7502, 0.7505], ["Hf", 0.9957, 0.2332, 0.8105], ["Ti", 0.7592, 0.6854, 0.8597], ["N", 0.0503, 0.7462, 0.715], ["O", 0.1776, 0.5108, 0.706], ["Ti", 0.6007, 0.1132, 0.8289], ["O", 0.8723, 0.9102, 0.72], ["O", 0.5143, 0.8548, 0.9097], ["O", 0.6824, 0.3433, 0.9624], ["O", 0.1396, 0.1728, 0.7919], ["N", 0.9995, 0.8198, 0.9152], ["Ti", 0.1424, 0.6759, 0.6889], ["O", 0.4491, 0.0392, 0.7455], ["O", 0.3152, 0.6463, 0.9626], ["O", 0.3998, 0.4279, 0.8061], ["O", 0.1816, 0.0613, 0.7259], ["N", 0.1577, 0.341, 0.9595], ["Ti", 0.2337, 0.9075, 0.7364], ["O", 0.652, 0.9821, 0.7157], ["Ti", 0.0265, 0.076, 0.7502], ["O", 0.7184, 0.4964, 0.8543], ["N", 0.671, 0.8614, 0.665], ["O", 0.3199, 0.8139, 0.7115], ["O", 0.1424, 0.669, 0.9151], ["O", 0.3699, 0.3746, 0.7121], ["O", 0.4764, 0.6784, 0.7096], ["Ti", 0.4319, 0.7785, 0.8711], ["O", 0.5962, 0.9626, 0.8555], ["Ti", 0.3496, 0.5316, 0.6888], ["Ti", 0.3596, 0.4682, 0.8428], ["Ti", 0.8076, 0.5061, 0.7438], ["N", 0.626, 0.3489, 0.7273], ["N", 0.2938, 0.8077, 0.8508], ["O", 0.7174, 0.4083, 0.7831], ["Ti", 0.3915, 0.4312, 0.7624], ["O", 0.2212, 0.4363, 0.7602], ["N", 0.8306, 0.6741, 0.9608], ["O", 0.4405, 0.1195, 0.8061], ["Ti", 0.1718, 0.003, 0.935], ["O", 0.3392, 0.6736, 0.661], ["O", 0.9834, 0.63, 0.8123], ["O", 0.8041, 0.0557, 0.8197], ["Ti", 0.0804, 0.4214, 0.8731], ["O", 0.4996, 0.5104, 0.6627], ["O", 0.3159, 0.1633, 0.6637], ["O", 0.8341, 0.0185, 0.9137], ["O", 0.7825, 0.885, 0.8629], ["Ti", 0.2984, 0.1826, 0.8117], ["Ti", 0.6044, 0.4487, 0.6941], ["Hf", 0.6467, 0.8439, 0.818], ["Ti", 0.2174, 0.2034, 0.6932], ["O", 0.2688, 0.9858, 0.9], ["N", 0.5044, 0.1623, 0.862], ["O", 0.9572, 0.7769, 0.8549], ["O", 0.832, 0.174, 0.9625], ["O", 0.0163, 0.5275, 0.6621], ["N", 0.4848, 0.8983, 0.8], ["O", 0.9342, 0.4393, 0.7366], ["Ti", 0.1791, 0.5103, 0.9369], ["O", 0.3134, 0.1319, 0.9624], ["O", 0.6662, 0.8576, 0.7701], ["O", 0.9833, 0.2106, 0.8608], ["N", 0.7655, 0.2724, 0.8446], ["O", 0.8465, 0.1639, 0.6633], ["O", 0.5234, 0.002, 0.9628], ["Ti", 0.5543, 0.2337, 0.7623], ["O", 0.8461, 0.6788, 0.6597], ["O", 0.1803, 0.9886, 0.8248], ["N", 0.5218, 0.3404, 0.9052], ["O", 0.1526, 0.8321, 0.9641], ["Ti", 0.8476, 0.4449, 0.8164], ["N", 0.4978, 0.6682, 0.8487], ["Ti", 0.8022, 0.0557, 0.8712], ["O", 0.9496, 0.1889, 0.7623], ["Ti", 0.6743, 0.3212, 0.8778], ["O", 0.9596, 0.3863, 0.7985], ["O", 0.0534, 0.2045, 0.7128], ["O", 0.6603, 0.3676, 0.6633], ["Ti", 0.8395, 0.8207, 0.9328], ["O", 0.3159, 0.2682, 0.8521], ["Ti", 0.8101, 0.0082, 0.6876], ["Ti", 0.0035, 0.6726, 0.9412], ["O", 0.7566, 0.7287, 0.8175], ["O", 0.9289, 0.9242, 0.7751], ["O", 0.176, 0.4243, 0.8346], ["Ti", 0.6399, 0.4871, 0.9316], ["O", 0.1656, 0.1548, 0.9123], ["N", 0.0018, 0.0074, 0.9593], ["O", 0.8564, 0.6771, 0.7669], ["O", 0.5619, 0.5856, 0.7587], ["Hf", 0.1205, 0.7698, 0.8778], ["Ti", 0.6424, 0.9872, 0.9345], ["Ti", 0.3714, 0.1846, 0.8848], ["O", 0.6731, 0.153, 0.7791], ["Hf", 0.9856, 0.81, 0.805], ["O", 0.9857, 0.9876, 0.6652], ["Ti", 0.0308, 0.1753, 0.9342], ["Ti", 0.8296, 0.3325, 0.9365], ["N", 0.0003, 0.4973, 0.9612], ["O", 0.8161, 0.4738, 0.9143], ["O", 0.6816, 0.8534, 0.9609], ["O", 0.001, 0.3408, 0.914], ["O", 0.1662, 0.8214, 0.6608], ["O", 0.5197, 0.4952, 0.9615]]}, "structure_after_r2scan": {"lattice_angstrom": [[9.228, 5.328, 0.0], [-9.228, 5.328, 0.0], [0.0, 0.0, 43.861]], "sites_fractional": [["Si", 0.0022, 0.5012, 0.6252], ["Si", 0.1679, 0.8294, 0.6245], ["Si", 0.002, 0.0003, 0.6255], ["Si", 0.1696, 0.3308, 0.6251], ["Si", 0.3337, 0.6653, 0.6232], ["Si", 0.3315, 0.1635, 0.6248], ["Si", 0.5007, 0.499, 0.6252], ["Si", 0.6682, 0.8349, 0.6252], ["Si", 0.4988, 0.996, 0.6254], ["Si", 0.6654, 0.3358, 0.6264], ["Si", 0.8365, 0.6684, 0.6228], ["Si", 0.8346, 0.1654, 0.6261], ["C", 0.1678, 0.6649, 0.6094], ["C", 0.334, 0.9989, 0.611], ["C", 0.1667, 0.1649, 0.6103], ["C", 0.3344, 0.4986, 0.6106], ["C", 0.5009, 0.8321, 0.61], ["C", 0.4986, 0.3317, 0.6111], ["C", 0.6666, 0.6662, 0.6109], ["C", 0.8356, 0.0001, 0.6107], ["C", 0.667, 0.1674, 0.6127], ["C", 0.8336, 0.4986, 0.6108], ["C", 0.0038, 0.8357, 0.6102], ["C", 0.0016, 0.3326, 0.612], ["Si", 0.1667, 0.6662, 0.5671], ["Si", 0.3334, 0.9998, 0.5677], ["Si", 0.1663, 0.166, 0.5674], ["Si", 0.3334, 0.4995, 0.5674], ["Si", 0.5003, 0.8331, 0.5673], ["Si", 0.4996, 0.3329, 0.5678], ["Si", 0.6661, 0.6666, 0.5676], ["Si", 0.8339, 1.0, 0.5677], ["Si", 0.6667, 0.167, 0.5684], ["Si", 0.8332, 0.4992, 0.5676], ["Si", 0.0011, 0.8345, 0.5673], ["Si", 0.0003, 0.333, 0.5681], ["C", 0.1667, 0.5, 0.5532], ["C", 0.3333, 0.8333, 0.5532], ["C", 0.1667, 1.0, 0.5532], ["C", 0.3333, 0.3333, 0.5532], ["C", 0.5, 0.6667, 0.5532], ["C", 0.5, 0.1667, 0.5532], ["C", 0.6667, 0.5, 0.5532], ["C", 0.8333, 0.8333, 0.5532], ["C", 0.6667, 1.0, 0.5532], ["C", 0.8333, 0.3333, 0.5532], ["C", 0.0, 0.6667, 0.5532], ["C", 0.0, 0.1667, 0.5532], ["Si", 0.1667, 0.5, 0.51], ["Si", 0.3333, 0.8333, 0.51], ["Si", 0.1667, 1.0, 0.51], ["Si", 0.3333, 0.3333, 0.51], ["Si", 0.5, 0.6667, 0.51], ["Si", 0.5, 0.1667, 0.51], ["Si", 0.6667, 0.5, 0.51], ["Si", 0.8333, 0.8333, 0.51], ["Si", 0.6667, 1.0, 0.51], ["Si", 0.8333, 0.3333, 0.51], ["Si", 0.0, 0.6667, 0.51], ["Si", 0.0, 0.1667, 0.51], ["C", 0.1667, 0.6667, 0.4956], ["C", 0.3333, 0.0, 0.4956], ["C", 0.1667, 0.1667, 0.4956], ["C", 0.3333, 0.5, 0.4956], ["C", 0.5, 0.8333, 0.4956], ["C", 0.5, 0.3333, 0.4956], ["C", 0.6667, 0.6667, 0.4956], ["C", 0.8333, 0.0, 0.4956], ["C", 0.6667, 0.1667, 0.4956], ["C", 0.8333, 0.5, 0.4956], ["C", 0.0, 0.8333, 0.4956], ["C", 0.0, 0.3333, 0.4956], ["Si", 0.1667, 0.6667, 0.4526], ["Si", 0.3333, 0.0, 0.4526], ["Si", 0.1667, 0.1667, 0.4526], ["Si", 0.3333, 0.5, 0.4526], ["Si", 0.5, 0.8333, 0.4526], ["Si", 0.5, 0.3333, 0.4526], ["Si", 0.6667, 0.6667, 0.4526], ["Si", 0.8333, 0.0, 0.4526], ["Si", 0.6667, 0.1667, 0.4526], ["Si", 0.8333, 0.5, 0.4526], ["Si", 0.0, 0.8333, 0.4526], ["Si", 0.0, 0.3333, 0.4526], ["C", 1.0, 0.5, 0.4384], ["C", 0.1667, 0.8333, 0.4384], ["C", 0.0, 0.0, 0.4384], ["C", 0.1667, 0.3333, 0.4384], ["C", 0.3333, 0.6667, 0.4384], ["C", 0.3333, 0.1667, 0.4384], ["C", 0.5, 0.5, 0.4384], ["C", 0.6667, 0.8333, 0.4384], ["C", 0.5, 1.0, 0.4384], ["C", 0.6667, 0.3333, 0.4384], ["C", 0.8333, 0.6667, 0.4384], ["C", 0.8333, 0.1667, 0.4384], ["Si", 1.0, 0.5, 0.3952], ["Si", 0.1667, 0.8333, 0.3952], ["Si", 0.0, 0.0, 0.3952], ["Si", 0.1667, 0.3333, 0.3952], ["Si", 0.3333, 0.6667, 0.3952], ["Si", 0.3333, 0.1667, 0.3952], ["Si", 0.5, 0.5, 0.3952], ["Si", 0.6667, 0.8333, 0.3952], ["Si", 0.5, 1.0, 0.3952], ["Si", 0.6667, 0.3333, 0.3952], ["Si", 0.8333, 0.6667, 0.3952], ["Si", 0.8333, 0.1667, 0.3952], ["C", 0.1667, 0.6667, 0.3808], ["C", 0.3333, 0.0, 0.3808], ["C", 0.1667, 0.1667, 0.3808], ["C", 0.3333, 0.5, 0.3808], ["C", 0.5, 0.8333, 0.3808], ["C", 0.5, 0.3333, 0.3808], ["C", 0.6667, 0.6667, 0.3808], ["C", 0.8333, 0.0, 0.3808], ["C", 0.6667, 0.1667, 0.3808], ["C", 0.8333, 0.5, 0.3808], ["C", 0.0, 0.8333, 0.3808], ["C", 0.0, 0.3333, 0.3808], ["H", 0.1667, 0.6667, 0.3564], ["H", 0.3333, 0.0, 0.3564], ["H", 0.1667, 0.1667, 0.3564], ["H", 0.3333, 0.5, 0.3564], ["H", 0.5, 0.8333, 0.3564], ["H", 0.5, 0.3333, 0.3564], ["H", 0.6667, 0.6667, 0.3564], ["H", 0.8333, 0.0, 0.3564], ["H", 0.6667, 0.1667, 0.3564], ["H", 0.8333, 0.5, 0.3564], ["H", 0.0, 0.8333, 0.3564], ["H", 0.0, 0.3333, 0.3564], ["Si", 0.9988, 0.5006, 0.0003], ["Si", 0.1631, 0.8322, 0.0007], ["Si", 0.9982, 0.0022, 0.9996], ["Si", 0.1655, 0.3348, 0.999], ["Si", 0.3303, 0.6646, 0.9996], ["Si", 0.3293, 0.1623, 0.9997], ["Si", 0.4998, 0.499, 0.9995], ["Si", 0.6661, 0.8358, 0.999], ["Si", 0.5007, 0.0002, 0.0001], ["Si", 0.6663, 0.3344, 0.0006], ["Si", 0.8298, 0.6679, 0.9997], ["Si", 0.8327, 0.1688, 0.0009], ["C", 0.1656, 0.6672, 0.0143], ["C", 0.3325, 0.9979, 0.014], ["C", 0.1657, 0.168, 0.0138], ["C", 0.3334, 0.4997, 0.0136], ["C", 0.4982, 0.8318, 0.0135], ["C", 0.4974, 0.3309, 0.0136], ["C", 0.6642, 0.6682, 0.0138], ["C", 0.8318, 0.0012, 0.0141], ["C", 0.6659, 0.1678, 0.0146], ["C", 0.8323, 0.5019, 0.0144], ["C", 0.9977, 0.8346, 0.0142], ["C", 0.9994, 0.3344, 0.0145], ["Si", 0.1664, 0.6667, 0.0574], ["Si", 0.3332, 0.9994, 0.0573], ["Si", 0.1663, 0.1671, 0.057], ["Si", 0.3334, 0.4997, 0.057], ["Si", 0.4996, 0.8325, 0.057], ["Si", 0.4992, 0.3326, 0.0571], ["Si", 0.6662, 0.6672, 0.0571], ["Si", 0.8332, 0.0001, 0.0573], ["Si", 0.6666, 0.167, 0.0575], ["Si", 0.8334, 0.5005, 0.0574], ["Si", 0.9993, 0.8335, 0.0573], ["Si", 1.0, 0.3335, 0.0574], ["C", 0.1667, 0.5, 0.0716], ["C", 0.3333, 0.8333, 0.0716], ["C", 0.1667, 1.0, 0.0716], ["C", 0.3333, 0.3333, 0.0716], ["C", 0.5, 0.6667, 0.0716], ["C", 0.5, 0.1667, 0.0716], ["C", 0.6667, 0.5, 0.0716], ["C", 0.8333, 0.8333, 0.0716], ["C", 0.6667, 1.0, 0.0716], ["C", 0.8333, 0.3333, 0.0716], ["C", 0.0, 0.6667, 0.0716], ["C", 0.0, 0.1667, 0.0716], ["Si", 0.1667, 0.5, 0.1148], ["Si", 0.3333, 0.8333, 0.1148], ["Si", 0.1667, 1.0, 0.1148], ["Si", 0.3333, 0.3333, 0.1148], ["Si", 0.5, 0.6667, 0.1148], ["Si", 0.5, 0.1667, 0.1148], ["Si", 0.6667, 0.5, 0.1148], ["Si", 0.8333, 0.8333, 0.1148], ["Si", 0.6667, 1.0, 0.1148], ["Si", 0.8333, 0.3333, 0.1148], ["Si", 0.0, 0.6667, 0.1148], ["Si", 0.0, 0.1667, 0.1148], ["C", 0.1667, 0.6667, 0.1292], ["C", 0.3333, 0.0, 0.1292], ["C", 0.1667, 0.1667, 0.1292], ["C", 0.3333, 0.5, 0.1292], ["C", 0.5, 0.8333, 0.1292], ["C", 0.5, 0.3333, 0.1292], ["C", 0.6667, 0.6667, 0.1292], ["C", 0.8333, 0.0, 0.1292], ["C", 0.6667, 0.1667, 0.1292], ["C", 0.8333, 0.5, 0.1292], ["C", 0.0, 0.8333, 0.1292], ["C", 0.0, 0.3333, 0.1292], ["Si", 0.1667, 0.6667, 0.1722], ["Si", 0.3333, 0.0, 0.1722], ["Si", 0.1667, 0.1667, 0.1722], ["Si", 0.3333, 0.5, 0.1722], ["Si", 0.5, 0.8333, 0.1722], ["Si", 0.5, 0.3333, 0.1722], ["Si", 0.6667, 0.6667, 0.1722], ["Si", 0.8333, 0.0, 0.1722], ["Si", 0.6667, 0.1667, 0.1722], ["Si", 0.8333, 0.5, 0.1722], ["Si", 0.0, 0.8333, 0.1722], ["Si", 0.0, 0.3333, 0.1722], ["C", 1.0, 0.5, 0.1864], ["C", 0.1667, 0.8333, 0.1864], ["C", 0.0, 0.0, 0.1864], ["C", 0.1667, 0.3333, 0.1864], ["C", 0.3333, 0.6667, 0.1864], ["C", 0.3333, 0.1667, 0.1864], ["C", 0.5, 0.5, 0.1864], ["C", 0.6667, 0.8333, 0.1864], ["C", 0.5, 1.0, 0.1864], ["C", 0.6667, 0.3333, 0.1864], ["C", 0.8333, 0.6667, 0.1864], ["C", 0.8333, 0.1667, 0.1864], ["Si", 1.0, 0.5, 0.2296], ["Si", 0.1667, 0.8333, 0.2296], ["Si", 0.0, 0.0, 0.2296], ["Si", 0.1667, 0.3333, 0.2296], ["Si", 0.3333, 0.6667, 0.2296], ["Si", 0.3333, 0.1667, 0.2296], ["Si", 0.5, 0.5, 0.2296], ["Si", 0.6667, 0.8333, 0.2296], ["Si", 0.5, 1.0, 0.2296], ["Si", 0.6667, 0.3333, 0.2296], ["Si", 0.8333, 0.6667, 0.2296], ["Si", 0.8333, 0.1667, 0.2296], ["C", 0.1667, 0.6667, 0.244], ["C", 0.3333, 0.0, 0.244], ["C", 0.1667, 0.1667, 0.244], ["C", 0.3333, 0.5, 0.244], ["C", 0.5, 0.8333, 0.244], ["C", 0.5, 0.3333, 0.244], ["C", 0.6667, 0.6667, 0.244], ["C", 0.8333, 0.0, 0.244], ["C", 0.6667, 0.1667, 0.244], ["C", 0.8333, 0.5, 0.244], ["C", 0.0, 0.8333, 0.244], ["C", 0.0, 0.3333, 0.244], ["H", 0.1667, 0.6667, 0.2684], ["H", 0.3333, 0.0, 0.2684], ["H", 0.1667, 0.1667, 0.2684], ["H", 0.3333, 0.5, 0.2684], ["H", 0.5, 0.8333, 0.2684], ["H", 0.5, 0.3333, 0.2684], ["H", 0.6667, 0.6667, 0.2684], ["H", 0.8333, 0.0, 0.2684], ["H", 0.6667, 0.1667, 0.2684], ["H", 0.8333, 0.5, 0.2684], ["H", 0.0, 0.8333, 0.2684], ["H", 0.0, 0.3333, 0.2684], ["O", 0.9695, 0.4685, 0.8599], ["Ti", 0.9074, 0.7475, 0.6968], ["Ti", 0.2964, 0.8449, 0.809], ["Ti", 0.0501, 0.3432, 0.7347], ["Ti", 0.4908, 0.8387, 0.689], ["O", 0.4887, 0.9716, 0.6622], ["N", 0.7437, 0.5822, 0.7129], ["O", 0.6917, 0.651, 0.9073], ["O", 0.3893, 0.2346, 0.7762], ["N", 0.1657, 0.8391, 0.7768], ["O", 0.1909, 0.3253, 0.6625], ["Ti", 0.559, 0.9408, 0.759], ["O", 0.2577, 0.5359, 0.8941], ["O", 0.6963, 0.18, 0.9121], ["Ti", 0.7295, 0.7183, 0.7499], ["Hf", 0.9918, 0.199, 0.8114], ["Ti", 0.742, 0.6574, 0.8609], ["N", 0.0482, 0.7205, 0.7162], ["O", 0.1712, 0.4922, 0.7073], ["Ti", 0.55, 0.0688, 0.84], ["O", 0.8596, 0.8796, 0.7192], ["O", 0.5076, 0.8477, 0.9107], ["O", 0.6795, 0.3444, 0.9629], ["O", 0.1315, 0.1313, 0.7953], ["N", 0.9907, 0.8263, 0.9146], ["Ti", 0.1453, 0.6627, 0.6883], ["O", 0.429, 0.0105, 0.7473], ["O", 0.3099, 0.6457, 0.9623], ["O", 0.4179, 0.4707, 0.8011], ["O", 0.1677, 0.0382, 0.7247], ["N", 0.153, 0.341, 0.9595], ["Ti", 0.2206, 0.8869, 0.7371], ["O", 0.6447, 0.9643, 0.7153], ["Ti", 0.009, 0.0402, 0.7494], ["O", 0.6933, 0.4657, 0.855], ["N", 0.6728, 0.8538, 0.6646], ["O", 0.32, 0.8005, 0.7119], ["O", 0.1205, 0.6691, 0.909], ["O", 0.354, 0.3499, 0.7114], ["O", 0.4727, 0.6635, 0.7086], ["Ti", 0.4073, 0.7312, 0.8764], ["O", 0.5923, 0.9273, 0.8564], ["Ti", 0.3441, 0.5075, 0.6899], ["Ti", 0.3655, 0.4565, 0.8384], ["Ti", 0.7914, 0.4689, 0.7461], ["N", 0.6065, 0.3119, 0.7294], ["N", 0.292, 0.7878, 0.8528], ["O", 0.7073, 0.3704, 0.7848], ["Ti", 0.382, 0.3967, 0.7608], ["O", 0.205, 0.3886, 0.7599], ["N", 0.8231, 0.6709, 0.9601], ["O", 0.4167, 0.0616, 0.8091], ["Ti", 0.1609, 0.9971, 0.9382], ["O", 0.3348, 0.6617, 0.6613], ["O", 0.9735, 0.5976, 0.8096], ["O", 0.8082, 0.0153, 0.8211], ["Ti", 0.074, 0.4002, 0.8724], ["O", 0.4951, 0.4953, 0.6631], ["O", 0.3133, 0.156, 0.6626], ["O", 0.825, 0.0172, 0.9141], ["O", 0.7935, 0.8621, 0.8674], ["Ti", 0.2771, 0.1247, 0.8151], ["Ti", 0.5856, 0.4135, 0.6953], ["Hf", 0.6278, 0.8139, 0.8175], ["Ti", 0.1844, 0.166, 0.6886], ["O", 0.2618, 0.9927, 0.9026], ["N", 0.4773, 0.1397, 0.8689], ["O", 0.9364, 0.7274, 0.8557], ["O", 0.831, 0.1748, 0.9629], ["O", 0.0146, 0.5178, 0.6621], ["N", 0.458, 0.8407, 0.7975], ["O", 0.9201, 0.4059, 0.7385], ["Ti", 0.172, 0.5066, 0.9377], ["O", 0.308, 0.1325, 0.9629], ["O", 0.6507, 0.8212, 0.7695], ["O", 0.9754, 0.1942, 0.8608], ["N", 0.7227, 0.229, 0.846], ["O", 0.8382, 0.1543, 0.6634], ["O", 0.5183, 0.0009, 0.963], ["Ti", 0.5465, 0.2025, 0.7649], ["O", 0.8491, 0.6849, 0.6592], ["O", 0.1568, 0.9408, 0.8328], ["N", 0.5137, 0.3409, 0.9066], ["O", 0.1451, 0.8288, 0.9628], ["Ti", 0.843, 0.4126, 0.82], ["N", 0.4982, 0.6469, 0.8526], ["Ti", 0.796, 0.0246, 0.8691], ["O", 0.9456, 0.1582, 0.7637], ["Ti", 0.6598, 0.3041, 0.8801], ["O", 0.9377, 0.3412, 0.8012], ["O", 0.0269, 0.1751, 0.7116], ["O", 0.6548, 0.3531, 0.6636], ["Ti", 0.8282, 0.8172, 0.9323], ["O", 0.3211, 0.2565, 0.8482], ["Ti", 0.8038, 0.0003, 0.6881], ["Ti", 0.9883, 0.6632, 0.9369], ["O", 0.7426, 0.7041, 0.8189], ["O", 0.9163, 0.8926, 0.7748], ["O", 0.1758, 0.4041, 0.835], ["Ti", 0.6366, 0.4877, 0.9341], ["O", 0.1594, 0.1587, 0.9119], ["N", 0.9973, 0.0082, 0.9596], ["O", 0.8329, 0.6424, 0.7677], ["O", 0.5522, 0.5485, 0.7517], ["Hf", 0.1325, 0.8126, 0.8769], ["Ti", 0.6357, 0.9848, 0.9349], ["Ti", 0.3559, 0.1943, 0.8885], ["O", 0.6624, 0.11, 0.7749], ["Hf", 0.9651, 0.7735, 0.8057], ["O", 0.009, 0.0123, 0.6642], ["Ti", 0.0231, 0.1729, 0.9344], ["Ti", 0.8264, 0.3315, 0.9375], ["N", 0.0003, 0.5034, 0.9606], ["O", 0.8135, 0.4753, 0.9151], ["O", 0.6772, 0.8529, 0.9611], ["O", 0.9967, 0.3358, 0.9142], ["O", 0.167, 0.8121, 0.6613], ["O", 0.5129, 0.4941, 0.9623]]}, "definitions": "The barrier for holes is the channel's valence edge less the insulator's, and that for electrons is the insulator's conduction edge less the channel's. By our own rule, the glass's valence edge passes over one filled level for every 20 anions, which in oxides usually puts it 0.2 to 0.7 eV under the highest, and with nitrogen can put it further. Its conduction edge passes over up to as many empty levels that are spread over fewer than ten atoms.", "run_times": ["r²SCAN and HSE06 on the channel's crystal (8 atoms): 8 s on 16 vCPUs (Intel Xeon).", "melt, quench and vibrations of the glass with PET-MAD, 6 runs (107 atoms): 1,695 to 2,465 s each on 4 vCPUs (AMD EPYC).", "r²SCAN relaxation of the glass in the DFT code, 6 runs (107 atoms): 314 to 590 s each on 16 vCPUs (Intel Xeon).", "levels of the glass in the DFT code, once with HSE06 and twice with dielectric-dependent PBE0, 6 runs (107 atoms): 467 to 957 s each on 16 vCPUs (Intel Xeon).", "melt and quench of the insulator on the channel with PET-MAD, 10 runs (286 atoms): 889 to 2,749 s each on 16 vCPUs (AMD EPYC, Intel Xeon).", "r²SCAN relaxation of the stack in the DFT code, 10 runs (382 atoms): 226 to 854 s each on 16 vCPUs (Intel Xeon)."]}